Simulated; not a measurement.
{"formula": "PdPtAgSn", "space_group": "F-43m", "property": "optical response and colour of a metal", "method": {"name": "r²SCAN", "program": "dft", "known_error": "In our tests on 21 metals, its reflectance near 633 nm missed the measured one by 4 percentage points in the median, but by 19 to 28 in copper, TiN and AuAl₂, and in an earlier test by 38 in VN."}, "notes": ["The spectrum is that of independent particles, without local fields or spin–orbit coupling. The free electrons' damping isn't calculated, but taken as 0.1 eV. The transitions between bands are smeared by 0.1 eV, and their lifetimes, which would smooth peaks and dips, are left out.", "A reflectance is a flat surface's at normal incidence, and the colour is that of its mirror reflection in daylight. They and ε are means over polarisations. The film is free-standing and has that mean ε, and the sunlight is AM1.5G. The sphere is far smaller than the wavelength, and a value for a range is a mean over photon energy. The dip is the lowest clear local minimum from 390 to 750 nm, and its place is only rough.", "r²SCAN puts the filled d bands of Ag too high, so any transitions from them begin too low, in a true metal by some tenths of an eV.", "The lowest plasmon is taken as the first energy at which ε₁ rises through zero with an ε₂ under 2, or under 5 if that zero is sharp."], "values": {"unscreened_plasma_energy_of_free_electrons_eV": 7.51, "lowest_plasmon_eV": null, "interband_onset_eV": null, "reflectance_percent": {"450 nm": 30, "550 nm": 50, "633 nm": 59, "650 nm": 61}, "permittivity_at_633_nm": {"ε1": -5.6, "ε2": 6.9}, "dip_in_reflectance": {"wavelength_nm": 430, "reflectance_percent": 26}, "interband_ε2": {"0.5 eV": 68, "0.75 eV": 16, "1 eV": 5.9, "1.25 eV": 3.1, "1.5 eV": 2.7, "2 eV": 6.4, "3 eV": 5.9, "5 eV": 6.1}, "plasmonic_quality_−ε1/ε2_at_633_nm": 0.8, "colour_CIELAB": {"L*": 76, "a*": -1, "b*": 21, "C*": 22}, "sunlight_absorbed_by_an_opaque_piece_percent": 30, "daylight_through_a_10_nm_film_percent": 49, "absorption_of_a_small_sphere_in_water_um2_per_um3": {"400 to 700 nm": 32, "700 to 1350 nm": 3.6}, "mean_interband_ε2_from_800_to_2500_nm": 13}, "structure": {"cell": {"a": 6.456}, "sites": [["Pd", "4a", 0, 0, 0], ["Pt", "4b", 0.5, 0.5, 0.5], ["Ag", "4c", 0.25, 0.25, 0.25], ["Sn", "4d", 0.75, 0.75, 0.75]], "relaxed_in": "r²SCAN", "starting_structure": "a calculated one from the Alexandria database"}, "ground_state": {"method": "r²SCAN", "program": "dft", "energy_above_hull_meV_per_atom": 62, "magnetic_order": "none"}, "notes_on_the_results": {"notes": ["The mean ε₁ first rises through zero at 2.73 eV, but with an ε₂ of 5.2 that is too damped to count as a plasmon. The mean ε has no plasmon up to 24 eV.", "Up to 8 eV, the mean ε₂ of the transitions between bands has local peaks of 6.8 at 2.2 eV, 10 at 3.5 eV and 8.2 at 5.9 eV. It is already over 1 at 0.3 eV, the lowest energy that is looked at, so no onset is given.", "Between 0.5 and 5 eV, a small sphere of it in water absorbs with its most prominent peak at 2.59 eV, where its cross-section for each volume is 42 μm² per μm³ and ε is −1.3 + 5.8i. By 5 eV that cross-section has risen further, to 59. The sphere's plasmon needs ε₁ near −3.5 and a small ε₂."]}, "run_times": {"this_property": ["r²SCAN single point with independent-particle optics (4 atoms, 1,024 k-points, 67 bands, k·p interpolation between the k-points): 29 s on 4 vCPUs (AMD EPYC)."]}}